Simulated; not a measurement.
{"formula": "ZnS", "space_group": "P6_3mc", "property": "point defect", "of": {"defect": "Fe on Zn's site", "site": ["Zn", "2b", "1/3", "2/3", 0.1249]}, "method": {"name": "HSE06 supercell at one k-point, with the atoms held where r²SCAN left them after a search in PBEsol, and corrected for its size", "program": "VASP 6.6.1, with our DFT code for the band gap and the permittivities, and pydefect 0.10.1 for the correction", "known_error": "Twelve levels of V to Ni in five semiconductors, none an oxide or halide, lay 0.2 eV too near the valence band on average and up to 0.75."}, "notes": ["Where Fe has a partly filled d or f shell, its levels are less sure, since its structures and spins are r²SCAN's, and a hybrid too can misplace such a shell.", "An electron that might trap itself beside it wasn't sought. Only the nearest neighbours are listed, so longer bonds may be left out.", "The remaining notes are on the crystal's structure and ground state.", "The gap in r²SCAN is typically 20 to 30% too narrow, by our tests."], "caution": "Some of these results are doubtful; see the notes after them.", "values": {"host_band_gap_eV": 3.39, "stable_charges": [1, 0, -1], "transition_levels": [{"charges": "+1/0", "above_valence_band_eV": 0.6, "below_conduction_band_eV": 2.78}, {"charges": "0/-1", "above_valence_band_eV": 3.25, "below_conduction_band_eV": 0.14}]}, "measured": ["Measured on ZnS (phase not stated): defect level above the valence band 1.75 eV (for Fe, single donor (0/+))."], "structure": {"cell": {"a": 3.81, "c": 24.913}, "sites": [["Zn", "2a", 0, 0, 0], ["Zn", "2b", "1/3", "2/3", 0.1249], ["Zn", "2b", "1/3", "2/3", 0.3751], ["Zn", "2b", "1/3", "2/3", 0.75], ["S", "2a", 0, 0, 0.0937], ["S", "2b", "1/3", "2/3", 0.2186], ["S", "2b", "1/3", "2/3", 0.4688], ["S", "2b", "1/3", "2/3", 0.8438]], "relaxed_in": "r²SCAN", "starting_structure": "a measured one from the Crystallography Open Database"}, "ground_state": {"method": "r²SCAN", "program": "our DFT code", "energy_above_hull_meV_per_atom": 0, "magnetic_order": "none"}, "notes_on_the_results": {"notes": ["Charges from +2 to −2 were calculated, in a supercell of 112 atoms whose images lie 10.1 Å apart. There, at one mean-value k-point, away from Γ, VASP relaxed 26 defect structures with PBEsol, and then, with r²SCAN, the best at each charge that the defect held. A relaxation stops, often at its first step in the second functional, once it is predicted to gain under 4 meV more in the first or 8 meV in the second, and that gain is counted. One that runs out of steps may have up to 50 meV left. The size correction (after Kumagai and Oba) uses a static permittivity of 8.5 to 8.6 by axis. Of three sites it is on the one that is lowest at a charge of 0, by 0.02 and 0.04 eV in PBEsol. Its other charges were started only there, and on another site its levels may differ. Of the four sites that Zn has, only three were calculated.", "VASP then ran HSE06 on three of the defect's structures and on the perfect cell, with the atoms held. Those are the states that were stable in r²SCAN or might become so, and the hybrid hasn't tested any other charge. The valence-band top is the perfect cell's highest level, moved by r²SCAN's step from its k-point to the true top, and the gap of 3.4 eV is HSE06's by our DFT code.", "As the Fermi level rises through the gap, the defect's charge goes from +1 to 0, then −1. (+1/0) lies 0.60 eV above the valence-band top and 2.78 eV below the conduction-band bottom. (0/−1) lies 3.25 eV above the valence-band top and 0.14 eV below the conduction-band bottom.", "Counting from the valence-band top, the study from r²SCAN's energies, in the same gap, has (+1/0) at 1.10 eV; (0/−1) at 2.88 eV.", "At a charge of 0, with four unpaired electrons and 95% of the atoms' spin on one Fe, it has 4 S at 2.35 Å, where Zn had 4 S at 2.33 Å. At a charge of −1, with three unpaired electrons and 99% of the atoms' spin on one Fe, it has 4 S at 2.32 Å, where Zn had 4 S at 2.33 Å. At a charge of +1, with five unpaired electrons and 86% of the atoms' spin on one Fe, it has 4 S at 2.30 Å, where Zn had 4 S at 2.33 Å.", "HSE06 often makes so wide a gap too narrow, by a few tenths of an eV or, in the widest, by over 2 eV, so levels may lie further from one edge or both than is given, and one just inside the true gap may be missed.", "Another form of this crystal is 1 meV per atom lower, so this one may be unstable to a distortion that this supercell can't hold."]}, "run_times": {"this_property": ["Our DFT code, r²SCAN single point (16 atoms, 36 k-points): 8 s on 4 vCPUs (Intel Xeon 6975P-C).", "Our DFT code, HSE06 single point (16 atoms, 36 k-points): 28 s on 16 vCPUs (AMD EPYC).", "Our DFT code, r²SCAN single point with band energies (16 atoms, 128 k-points, bands at 4 k-points): 19 s on 4 vCPUs (Intel Xeon 6975P-C).", "Our DFT code, r²SCAN DFPT Γ-point phonons, permittivity and Born charges with their ground state (16 atoms, 98 k-points, further k-points of its own for the field's response): 97 s on 16 vCPUs (AMD EPYC).", "pydefect, finite-size charge corrections, 27 runs: 2 to 4 s each on 4 vCPUs, summing to 77 s.", "Its runs, timed or not, include those on the perfect crystal, and the semilocal search for the defect's structures."]}}